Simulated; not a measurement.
{"formula": "BaYCoMnO5", "space_group": "Cm", "property": "relaxed structure and formation energy", "method": {"name": "r²SCAN+U (U = 2.3 eV on Co and 1.7 eV on Mn)", "program": "dft", "known_error": "On oxides and halides with a U in our tests, it missed measured formation enthalpies by 0.03 eV per atom and volumes by 1% on average. Its competing phases and elements may have used any of our builds. Put on one zero, their energies agreed within 0.13 meV per atom in nine of ten, but about one magnetic run in fifty ended in another state."}, "notes": ["A learned potential took the relaxation's first steps, and DFT finished it. No distortion of lower symmetry was looked for, except any that an order of spins or orbitals brings, so the crystal may be unstable against one.", "The hull is built from a list of measured and predicted phases of these elements, in the same method. Most of those were relaxed by a learned potential and then loosely by DFT, which in a few left the potential's cell as it was.", "The energies of the metals with a U, and of O₂, F₂ and Cl₂, each have a shift that is fitted to measured formation enthalpies.", "The states at the Fermi level are averaged over about 0.1 eV.", "A label such as O1 counts that element's sites, in the structure's order.", "r²SCAN+U can choose the wrong magnetic order, or give one to a crystal that really has none.", "With a U, an order of the d orbitals can distort a crystal far more than it really does."], "caution": "Some of these results are doubtful; see the notes after them.", "structure": {"cell": {"a": 5.522, "b": 5.503, "c": 7.591, "beta": 90.04}, "sites": [["Ba", "2a", 0, 0, 0], ["Y", "2a", 0.004, 0, 0.5176], ["Co", "2a", 0.5017, 0, 0.7463], ["Mn", "2a", 0.5031, 0, 0.2763], ["O", "2a", 0.5051, 0, 0.0122], ["O", "4b", 0.2533, 0.25, 0.3235], ["O", "4b", 0.2548, 0.2496, 0.6945]], "relaxed_in": "r²SCAN+U (U = 2.3 eV on Co and 1.7 eV on Mn)", "before_relaxation": {"source": "a calculated one from the Materials Project", "space_group": "Pm", "cell": {"a": 7.837, "b": 3.937, "c": 8.707, "beta": 116.67}, "sites": [["Ba", "1a", 0, 0, 0], ["Ba", "1a", 0.4921, 0, 0.9928], ["Y", "1a", 0.2393, 0, 0.4766], ["Y", "1a", 0.7388, 0, 0.4761], ["Co", "1b", 0.3751, 0.5, 0.2482], ["Co", "1b", 0.8694, 0.5, 0.2432], ["Mn", "1b", 0.1094, 0.5, 0.7201], ["Mn", "1b", 0.6105, 0.5, 0.7187], ["O", "1a", 0.0897, 0, 0.6792], ["O", "1a", 0.3996, 0, 0.2971], ["O", "1a", 0.5864, 0, 0.6716], ["O", "1a", 0.9087, 0, 0.3134], ["O", "1b", 0.1614, 0.5, 0.3021], ["O", "1b", 0.2415, 0.5, 0.9838], ["O", "1b", 0.3315, 0.5, 0.6635], ["O", "1b", 0.6435, 0.5, 0.2999], ["O", "1b", 0.7432, 0.5, 0.9838], ["O", "1b", 0.831, 0.5, 0.6599]]}}, "values": {"formation_energy_eV_per_atom": -2.625, "energy_above_hull_meV_per_atom": 39, "band_gap_eV": 0.0, "states_at_fermi_level_per_eV_per_atom": 0.11, "unenhanced_sommerfeld_coefficient_mJ_per_K2_per_mol_of_atoms": 0.26, "density_g_per_cm3": 6.05, "volume_Å3_per_atom": 12.82, "magnetic_order": "ferrimagnetic", "kind_of_order_is_decided_in_this_method": false, "net_moment_μB_per_formula_unit": 1.54, "dimensions_of_bonding": 3, "is_polar": true, "nearest_neighbours_Å": {"Co–O": 1.97, "Mn–O": 1.98, "Y–O": 2.37, "Ba–O": 2.73}, "neighbours": {"Ba": "12 O at 2.73 to 3.14 Å [BaO₁₂ cuboctahedron]", "Y": "8 O (4 at 2.37, 2 at 2.44 and 2 at 2.45 Å) [YO₈ cube]", "Co": "5 O (2 at 1.97, 2 at 2.00 and 1 at 2.02 Å) [CoO₅ square pyramid]", "Mn": "5 O (4 at 1.98 and 1 at 2.00 Å) [MnO₅ square pyramid]", "O1": "1 Mn at 2.00 Å, 1 Co at 2.02 Å (Mn–O–Co 179°) and 4 Ba (1 at 2.73, 2 at 2.75 and 1 at 2.79 Å)", "O2": "2 Mn at 1.98 Å (159° apart), 2 Y at 2.44 and 2.45 Å and 2 Ba at 3.13 and 3.14 Å", "O3": "2 Co at 1.97 and 2.00 Å (157° apart), 2 Y at 2.37 Å and 2 Ba at 3.02 and 3.04 Å"}, "shortest_distances_of_other_pairs_Å": {"Y–Co": 3.25, "Y–Mn": 3.31, "Ba–Co": 3.36, "Ba–Mn": 3.46, "Co–Mn": 3.57, "Ba–Y": 3.66, "Ba–Ba": 3.9, "Y–Y": 3.9, "Co–Co": 3.9, "Mn–Mn": 3.9}, "lowest_mixture_of_other_formulas": [{"formula": "BaYMnO4", "space_group": "Pnma", "share_of_atoms": 0.778, "formation_energy_eV_per_atom": -3.072, "structure_is_by_analogy": true}, {"formula": "CoO", "space_group": "P6_3mc", "share_of_atoms": 0.222, "formation_energy_eV_per_atom": -1.233, "structure_is_from": "the Materials Project"}], "energy_above_that_mixture_meV_per_atom": 39}, "notes_on_the_results": {"notes": ["The crystal's structure is within 0.1 Å of space group P4mm.", "The crystal's relaxation began in space group Pm with 18 atoms in the primitive cell, and ended within 0.03 Å of the higher symmetry of space group Cm.", "Through its 12 O, Ba shares faces with 4 Ba, 2 Y, 4 Co and 4 Mn, and corners with 4 Ba and 8 Y. Through its 8 O, Y shares faces with 2 Ba, edges with 4 Y, 4 Co and 4 Mn, and corners with 8 Ba. Through its 5 O, Co shares faces with 4 Ba, edges with 4 Y, and corners with 4 Co (Co–O–Co 157°) and 1 Mn. Through its 5 O, Mn shares faces with 4 Ba, edges with 4 Y, and corners with 1 Co and 4 Mn (Mn–O–Mn 159°).", "The formation energy is relative to bcc Ba, hcp Y (ferromagnetic in r²SCAN, unlike the real metal; the moments lower that metal by about 40 meV per Y atom), Co's fitted energy, Mn's fitted energy and O₂'s fitted energy.", "Another structure of this formula, one from the Materials Project in space group P4/nmm, lies 30 meV per atom below the crystal. That structure has a formation energy of −2.655 eV per atom and 12.8 Å³ per atom, and is listed with 18 atoms in its primitive cell. On its own mesh of k-points, that structure's gap is 1.9 eV in r²SCAN+U (a full calculation may find another magnetic order, and a gap that differs by about 1 eV).", "The CoO in the mixture lies 4 meV per atom below its usual form, which is in space group Fm-3m (COD 1533087).", "Occupations of the d shells' natural orbitals, out of 1 for each spin, with U = 2.3 eV on Co and 1.7 eV on Mn: Co, majority 1.00 × 2, 0.99, 0.98, 0.90 and minority 0.99 × 2, 0.18, 0.14, 0.08; Mn, majority 1.00, 0.99 × 2, 0.96, 0.64 and minority 0.19, 0.14, 0.08 × 2, 0.07.", "The electrons with a U may settle in several states, and this is the lowest that a search found in this cell. The orbitals with a U have less symmetry than the starting structure, and the atoms were free to follow.", "Its electrons could fill whole bands, but these overlap the next by at least 1.86 eV.", "The crystal comes out as a metal with its U, which suits insulators: a U favours moments, and an order of charges or orbitals that would open a gap can be missed."]}, "run_times": {"relaxation_and_ground_state": ["The learned potential PET-OMat, first guess at the structure, which DFT may not use (18 atoms): 8 s on 4 vCPUs (Intel Xeon).", "r²SCAN+U single point, 4 runs (18 atoms, spin-polarised): from 33 s (30 k-points, light settings) to 93 s (48 k-points) on 4 vCPUs (AMD EPYC), summing to 3.6 min.", "r²SCAN+U single point, 24 runs (spin-polarised): from 32 s (18 atoms, 48 k-points) to 3.9 min (36 atoms, 72 k-points, light settings) on 16 vCPUs (AMD EPYC), summing to 39 min.", "r²SCAN+U search for the lowest filling of the orbitals, 3 runs (18 atoms, 12 k-points, spin-polarised, light settings): 63 s to 10 min each on 4 vCPUs (AMD EPYC), summing to 20 min.", "r²SCAN+U relaxation, 5 runs (18 atoms, spin-polarised): from 5.0 min (200 k-points, 10 steps) to 12 min (180 k-points, 10 steps) on 16 vCPUs, summing to 39 min.", "r²SCAN+U single point with band energies (9 atoms, 784 k-points, bands at 868 k-points, spin-polarised): 99 s on 16 vCPUs (AMD EPYC).", "Together these used 23 vCPU-hours."]}}